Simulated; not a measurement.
{"formula": "Cs2GaSb2", "space_group": "Pnma", "property": "phonon spectrum", "method": {"name": "harmonic phonons by finite displacements in r²SCAN+rVV10", "program": "The DFT code for the forces and phonopy 4.13 for the interpolation, with our own scripts for the force constants and sums", "known_error": "In our tests of r²SCAN on insulators without moments, the highest optical frequency at Γ, without any longitudinal shift, was typically 1.3% from the measured one (91 crystals) and the entropy at 298 K 1.2% (62), with nine in ten within about 6 and 4%, but one soft polar mode was 30% too low."}, "notes": ["The force constants are from frozen waves at 8 distinct wavevectors, on a superlattice that is at least 16 Å across.", "The LO–TO splitting is from Born charges and ε∞ found by perturbation theory with r²SCAN.", "The optical frequencies at Γ are without the shift of the longitudinal modes.", "The sums over the modes are given whether or not the crystal survives to each temperature, and leave out anharmonicity and thermal expansion.", "An instability between the calculated wavevectors could be missed, as could a weak one to a uniform strain.", "The Debye temperature is that of a Debye spectrum with the same mean frequency, and can lie far from the usual one, which rests on the sound waves.", "The dispersion's lines are in the reciprocal axes of the conventional cell, and run from Γ up to the wave that doubles the primitive cell. A point with * is interpolated, which is least sure for the lowest branches, and can make a real mode imaginary. At ζ = 0 the longitudinal modes have their shift for that direction. Only the lowest and the highest modes are listed, and … stands for the rest.", "Wavevectors q are in the reciprocal axes of the conventional cell.", "The values leave out spin–orbit coupling.", "The remaining notes are on the crystal's structure and ground state.", "Without spin–orbit coupling, a narrow gap in r²SCAN+rVV10 of a compound of Sb, Te, Hg or Tl can be too wide as well as too narrow."], "values": {"has_imaginary_modes": false, "highest_frequency_cm-1": 251, "optical_frequencies_at_gamma_cm-1": [19, 20, 21, 24, 28, 29, 29, 30, 31, 32, 32, 33, 33, 34, 34, 35, 36, 36, 38, 38, 40, 40, 41, 41, 41, 42, 42, 44, 45, 46, 46, 47, 47, 48, 48, 49, 50, 52, 53, 53, 54, 55, 55, 56, 57, 59, 60, 61, 61, 63, 63, 65, 65, 65, 65, 68, 69, 69, 71, 72, 72, 73, 73, 76, 76, 76, 76, 76, 78, 78, 80, 80, 82, 82, 82, 82, 83, 92, 92, 92, 93, 98, 98, 98, 98, 99, 100, 100, 100, 133, 133, 134, 134, 146, 146, 146, 146, 149, 149, 149, 149, 220, 220, 221, 221, 224, 224, 224, 224, 237, 237, 238, 238, 246, 248, 250, 250], "highest_longitudinal_frequency_at_gamma_cm-1": 251, "frequencies_at_zone_boundary_cm-1": {"q = (1/2, 0, 0)": [11, 11, 12, 12, 22, 22, 24, 24, 28, 28, 30, 30, 32, 32, 33, 33, 35, 35, 36, 36, 36, 36, 39, 39, 40, 40, 41, 41, 43, 43, 45, 45, 46, 46, 47, 47, 49, 49, 49, 49, 52, 52, 54, 54, 56, 56, 57, 57, 59, 59, 61, 61, 63, 63, 64, 64, 65, 65, 69, 69, 70, 70, 71, 71, 74, 74, 75, 75, 76, 76, 78, 78, 79, 79, 82, 82, 82, 82, 82, 82, 92, 92, 92, 92, 98, 98, 98, 98, 100, 100, 100, 100, 133, 133, 134, 134, 146, 146, 146, 146, 149, 149, 149, 149, 220, 220, 221, 221, 224, 224, 224, 224, 237, 237, 238, 238, 249, 249, 251, 251], "q = (0, 1/2, 0)": [18, 18, 18, 18, 24, 24, 26, 26, 29, 29, 29, 29, 32, 32, 32, 32, 34, 34, 36, 36, 37, 37, 39, 39, 39, 39, 42, 42, 42, 42, 43, 43, 44, 44, 48, 48, 49, 49, 52, 52, 52, 52, 53, 53, 54, 54, 56, 56, 58, 58, 59, 59, 61, 61, 62, 62, 66, 66, 67, 67, 70, 70, 73, 73, 74, 74, 75, 75, 76, 76, 79, 79, 81, 81, 82, 82, 83, 83, 89, 89, 92, 92, 93, 93, 98, 98, 98, 98, 100, 100, 100, 100, 133, 133, 133, 133, 146, 146, 146, 146, 149, 149, 149, 149, 220, 220, 220, 220, 224, 224, 224, 224, 237, 237, 237, 237, 247, 247, 249, 249], "q = (1/2, 1/2, 0)": [21, 21, 21, 21, 22, 22, 22, 22, 30, 30, 30, 30, 32, 32, 32, 32, 36, 36, 36, 36, 38, 38, 38, 38, 42, 42, 42, 42, 43, 43, 43, 43, 45, 45, 45, 45, 49, 49, 49, 49, 52, 52, 52, 52, 55, 55, 55, 55, 60, 60, 60, 60, 62, 62, 62, 62, 67, 67, 67, 67, 73, 73, 73, 73, 74, 74, 74, 74, 78, 78, 78, 78, 82, 82, 82, 82, 85, 85, 85, 85, 92, 92, 92, 92, 98, 98, 98, 98, 100, 100, 100, 100, 133, 133, 133, 133, 146, 146, 146, 146, 149, 149, 149, 149, 220, 220, 220, 220, 224, 224, 224, 224, 237, 237, 237, 237, 248, 248, 248, 248], "q = (0, 0, 1/2)": [24, 24, 25, 25, 26, 26, 27, 27, 30, 30, 32, 32, 32, 32, 35, 35, 38, 38, 39, 39, 40, 40, 40, 40, 41, 41, 44, 44, 44, 44, 44, 44, 48, 48, 49, 49, 50, 50, 50, 50, 52, 52, 53, 53, 54, 54, 57, 57, 59, 59, 62, 62, 63, 63, 63, 63, 66, 66, 69, 69, 70, 70, 72, 72, 73, 73, 74, 74, 74, 74, 75, 75, 79, 79, 81, 81, 87, 87, 89, 89, 90, 90, 90, 90, 98, 98, 99, 99, 101, 101, 101, 101, 133, 133, 133, 133, 138, 138, 138, 138, 147, 147, 147, 147, 224, 224, 226, 226, 229, 229, 232, 232, 235, 235, 235, 235, 243, 243, 243, 243], "q = (1/2, 0, 1/2)": [24, 24, 26, 26, 26, 26, 29, 29, 29, 29, 29, 29, 34, 34, 36, 36, 36, 36, 37, 37, 39, 39, 41, 41, 43, 43, 44, 44, 45, 45, 46, 46, 47, 47, 48, 48, 49, 49, 50, 50, 51, 51, 51, 51, 56, 56, 57, 57, 60, 60, 62, 62, 62, 62, 63, 63, 67, 67, 69, 69, 71, 71, 72, 72, 73, 73, 74, 74, 74, 74, 74, 74, 80, 80, 80, 80, 87, 87, 89, 89, 90, 90, 90, 90, 98, 98, 98, 98, 101, 101, 101, 101, 133, 133, 133, 133, 138, 138, 138, 138, 147, 147, 147, 147, 224, 224, 226, 226, 229, 229, 232, 232, 235, 235, 235, 235, 243, 243, 243, 243], "q = (0, 1/2, 1/2)": [26, 26, 27, 27, 29, 29, 31, 31, 31, 31, 32, 32, 34, 34, 34, 34, 36, 36, 36, 36, 38, 38, 40, 40, 41, 41, 41, 41, 44, 44, 45, 45, 47, 47, 48, 48, 48, 48, 51, 51, 52, 52, 54, 54, 56, 56, 57, 57, 58, 58, 59, 59, 62, 62, 63, 63, 66, 66, 68, 68, 68, 68, 72, 72, 74, 74, 74, 74, 76, 76, 78, 78, 80, 80, 80, 80, 89, 89, 89, 89, 89, 89, 90, 90, 98, 98, 99, 99, 101, 101, 101, 101, 133, 133, 133, 133, 138, 138, 138, 138, 147, 147, 147, 147, 224, 224, 225, 225, 230, 230, 230, 230, 235, 235, 235, 235, 243, 243, 243, 243], "q = (1/2, 1/2, 1/2)": [27, 27, 27, 27, 29, 29, 29, 29, 32, 32, 32, 32, 34, 34, 34, 34, 37, 37, 37, 37, 39, 39, 39, 39, 41, 41, 41, 41, 44, 44, 44, 44, 47, 47, 47, 47, 50, 50, 50, 50, 53, 53, 53, 53, 56, 56, 56, 56, 59, 59, 59, 59, 62, 62, 62, 62, 67, 67, 67, 67, 70, 70, 70, 70, 74, 74, 74, 74, 77, 77, 77, 77, 80, 80, 80, 80, 89, 89, 89, 89, 90, 90, 90, 90, 98, 98, 98, 98, 101, 101, 101, 101, 133, 133, 133, 133, 138, 138, 138, 138, 147, 147, 147, 147, 225, 225, 225, 225, 230, 230, 230, 230, 235, 235, 235, 235, 243, 243, 243, 243]}, "dispersion_cm-1": {"(ζ, 0, 0)": {"ζ = 0": [0, 0, 0, 19, 20, 21, 24, 28, 29, 29, 30, 31, 32, 32, 33, 33, 34, "…", 238, 248, 250, 250, 251], "ζ = 1/4*": [6, 6, 12, 16, 17, 23, 24, 28, 29, 30, 30, 30, 32, 32, 33, "…", 238, 238, 248, 249, 250, 251], "ζ = 1/2": [11, 11, 12, 12, 22, 22, 24, 24, 28, 28, 30, 30, 32, 32, 33, 33, 35, 35, 36, 36, 36, 36, 39, 39, 40, 40, 41, 41, 43, 43, "…", 224, 224, 237, 237, 238, 238, 249, 249, 251, 251]}, "(0, ζ, 0)": {"ζ = 0": [0, 0, 0, 19, 20, 21, 24, 28, 29, 29, 30, 31, 32, 32, 33, 33, 34, "…", 238, 246, 248, 250, 250], "ζ = 1/4*": [9, 9, 18, 21, 22, 23, 23, 26, 29, 30, 30, 30, 32, 32, 32, 33, "…", 237, 237, 247, 248, 249, 250], "ζ = 1/2": [18, 18, 18, 18, 24, 24, 26, 26, 29, 29, 29, 29, 32, 32, 33, 33, 34, 34, 36, 36, 37, 37, 39, 39, 39, 39, 42, 42, 42, 42, "…", 220, 220, 224, 224, 224, 224, 237, 237, 237, 237, 247, 247, 249, 249]}, "(0, 0, ζ)": {"ζ = 0": [0, 0, 0, 19, 20, 21, 24, 28, 29, 29, 30, 31, 32, 32, 33, 33, 34, "…", 239, 246, 248, 250, 250], "ζ = 1/4*": [12, 13, 22, 23, 24, 27, 28, 29, 29, 31, 31, 31, 31, 32, 34, 35, "…", 238, 244, 246, 246, 246], "ζ = 1/2": [24, 24, 25, 25, 26, 26, 27, 27, 30, 30, 32, 32, 32, 32, 35, 35, 38, 38, 39, 39, 40, 40, 40, 40, 41, 41, 44, 44, 44, 44, "…", 232, 232, 235, 235, 235, 235, 243, 243, 243, 243]}}, "density_of_states": {"bin_width_cm-1": 20, "percent_of_modes": [1, 18, 23, 19, 12, 3, 4, 6, 0, 0, 0, 10, 3]}, "mean_frequency_cm-1": 90, "mean_frequency_by_element_cm-1": {"Cs": 51, "Ga": 154, "Sb": 97}, "debye_temperature_of_the_mean_frequency_K": 173, "widest_gap_cm-1": 71, "branch_groups": [{"branches": 92, "range_cm-1": [0, 101], "kinetic_energy_percent": {"Cs": 52, "Sb": 35, "Ga": 13}}, {"branches": 12, "range_cm-1": [132, 149], "kinetic_energy_percent": {"Sb": 98}}, {"branches": 16, "range_cm-1": [220, 251], "kinetic_energy_percent": {"Ga": 72, "Sb": 28}}], "zero_point_energy_meV_per_atom": 16.7, "vibrational_free_energy_meV_per_atom": {"50 K": 14, "100 K": 3, "200 K": -33, "298 K": -81, "600 K": -273, "1000 K": -587}, "vibrational_entropy_J_per_K_mol_atoms": {"50 K": 13.4, "100 K": 26.4, "200 K": 42.1, "298 K": 51.7, "600 K": 68.9, "1000 K": 81.6}, "isochoric_heat_capacity_J_per_K_mol_atoms": {"50 K": 15.9, "100 K": 21.1, "200 K": 23.7, "298 K": 24.4, "600 K": 24.8, "1000 K": 24.9}, "isochoric_specific_heat_at_298_K_J_per_g_K": 0.21, "mean_on_site_force_constant_N_per_m": {"Cs": 23, "Ga": 122, "Sb": 92}, "rms_displacement_along_one_axis_at_298_K_Å": {"Cs": 0.182, "Ga": 0.138, "Sb": 0.148}, "rms_displacement_along_one_axis_at_0_K_Å": {"Cs": 0.054, "Ga": 0.049, "Sb": 0.046}, "rms_displacement_by_axis_at_298_K_Å": {"Cs": {"a": 0.196, "b": 0.173, "c": 0.175}, "Ga": {"a": 0.142, "b": 0.154, "c": 0.113}, "Sb": {"a": 0.134, "b": 0.177, "c": 0.127}}}, "structure": {"cell": {"a": 18.035, "b": 11.115, "c": 8.343}, "sites": [["Cs", "8d", 0.1304, 0.0323, 0.1223], ["Cs", "8d", 0.138, 0.056, 0.6301], ["Ga", "4c", 0.4206, 0.25, 0.3607], ["Ga", "4c", 0.4219, 0.25, 0.8914], ["Sb", "4c", 0.0122, 0.25, 0.3723], ["Sb", "4c", 0.2804, 0.25, 0.3], ["Sb", "4c", 0.2815, 0.25, 0.952], ["Sb", "4c", 0.4961, 0.25, 0.6248]], "relaxed_in": "r²SCAN+rVV10", "starting_structure": "a measured one from the Crystallography Open Database"}, "ground_state": {"method": "r²SCAN+rVV10", "program": "dft", "energy_above_hull_meV_per_atom": 0, "magnetic_order": "none"}, "notes_on_the_results": {"notes": ["The zone's boundary is listed only where a wave doubles the cell. The softest mode there has 47% of its kinetic energy on Cs, 42% on Sb and 11% on Ga, and moves the atoms mostly along b."]}, "run_times": {"this_property": ["r²SCAN+rVV10 single point, 153 runs: from 39 s (40 atoms, 32 k-points) to 11 min (80 atoms, 16 k-points) on 16 vCPUs, summing to 5.6 h.", "r²SCAN DFPT permittivity and Born charges with their ground state (40 atoms, 18 k-points, 72-point k-mesh for the density and further k-points of its own for the field's response): 24 s on one H100 GPU.", "phonopy, phonon spectrum and thermal properties from given force constants (40 atoms): 5 s on 4 vCPUs (AMD EPYC).", "phonopy, phonon density of states from given force constants (40 atoms): 2 s on 4 vCPUs (AMD EPYC).", "phonopy, phonon dispersion from given force constants (40 atoms): 2 s on 4 vCPUs (AMD EPYC).", "Together these used 89 vCPU-hours and 24 s of an H100."]}}